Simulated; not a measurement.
{"formula": "Ca3Ni2Zn2Sb4", "space_group": "P-3m1", "property": "plasma frequency and Fermi velocity", "method": {"name": "r²SCAN", "program": "The DFT code and BoltzTraP2 26.3.1", "known_error": "In our tests on 28 metals, its plasma frequencies missed the measured ones by 13% in the median and were mostly too high, most of all in the magnets Fe and FeSn, at 1.7 and 2.6 times the measured."}, "notes": ["BoltzTraP2 interpolated the bands from 680 irreducible k-points. The sums over the Fermi surface are at 300 K, without spin–orbit coupling. The plasma frequency is Drude's, unscreened. All electrons are taken to have one mean free path λ, which isn't calculated. Correlations that make electrons heavier are left out.", "These are the figures of the magnetic order that is given, and can change much with that order."], "caution": "The crystal's structure or ground state is in some doubt; see the notes after the results.", "values": {"plasma_frequency_eV": 2.95, "rms_fermi_velocity_1e5_m_per_s": 4.44, "resistivity_times_mean_free_path_1e-16_ohm_m2": 28.6, "lowest_plasma_frequency_eV": 0.42, "highest_plasma_frequency_eV": 3.6, "resistivity_times_mean_free_path_along_best_axis_1e-16_ohm_m2": 19.3, "resistivity_times_mean_free_path_along_worst_axis_1e-16_ohm_m2": 819, "spin_polarisation_of_current_percent": -11}, "structure": {"cell": {"a": 4.338, "c": 16.095}, "sites": [["Ca", "1a", 0, 0, 0], ["Ca", "2c", 0, 0, 0.2612], ["Ni", "2d", "1/3", "2/3", 0.1327], ["Zn", "2d", "1/3", "2/3", 0.5585], ["Sb", "2d", "1/3", "2/3", 0.3863], ["Sb", "2d", "1/3", "2/3", 0.8683]], "relaxed_in": "r²SCAN", "starting_structure": "a calculated one from the Alexandria database"}, "ground_state": {"method": "r²SCAN", "program": "dft", "energy_above_hull_meV_per_atom": 98, "magnetic_order": "ferromagnetic", "kind_of_order_is_decided_in_this_method": false}, "notes_on_the_results": {"notes": ["The plasma frequency is 3.60 eV in the ab plane and 0.42 along c, with a root mean square of 2.95.", "The resistivity times λ is 19.3 × 10⁻¹⁶ Ω m² in the ab plane and 819 along c, with a harmonic mean of 28.6.", "The mean plasma frequency is 1.97 eV for the majority spin and 2.19 eV for the minority spin, which add in squares. In these sums the two spins have 0.11 and 0.30 states per eV and atom, with root-mean-square velocities of 5.81 and 3.84 × 10⁵ m/s. With one relaxation time, the current's spin polarisation is 11%, in favour of the minority spin.", "The remaining notes are on the crystal's structure and ground state.", "The magnetic order is undecided, since the lowest states are too close to rank with confidence. DFT often gives a metal weak moments that the real one lacks, so this one's may not be real."]}, "run_times": {"this_property": ["r²SCAN single point with band energies, 7 runs (11 atoms, 450 k-points, spin-polarised): from 33 s (bands at 38 k-points) to 83 s (bands at 320 k-points) on 16 vCPUs, summing to 5.8 min.", "BoltzTraP2, band interpolation and Boltzmann transport, 4 runs (11 atoms, 14 bands): from 10 s (38 irreducible k-points) to 15 s (680 irreducible k-points) on 4 vCPUs (AMD EPYC), summing to 47 s.", "Together these used 96 vCPU-minutes."]}}